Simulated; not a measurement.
{"formula": "BaCu2SnS4", "space_group": "P3_121", "property": "point defect", "of": {"defect": "Cu on Ba's site"}, "method": {"name": "HSE06 supercell at one k-point, with the atoms held where r²SCAN left them after a search in PBEsol, and corrected for its size", "program": "VASP 6.6.1, with our DFT code for the band gap and the permittivities, and pydefect 0.10.1 for the correction"}, "notes": ["Charges from +1 to −3 were calculated, in a supercell of 72 atoms whose images lie 11.1 Å apart. There, at one mean-value k-point, away from Γ, VASP relaxed 16 defect structures with PBEsol, and then, with r²SCAN, the best at each charge that the defect held. A relaxation stops, often at its first step in the second functional, once it is predicted to gain under 4 meV more in the first or 8 meV in the second, and that gain is counted. One that runs out of steps may have up to 50 meV left. The size correction (after Kumagai and Oba) uses a static permittivity of 11.2 to 11.8 by axis.", "Where Cu has a partly filled d or f shell, its levels are less sure, since its structures and spins come from semilocal functionals, and a hybrid too can misplace such a shell.", "Only the nearest neighbours are listed, so longer bonds may be left out.", "The remaining notes are on the crystal's structure and ground state.", "r²SCAN puts Cu's and Ag's filled d levels too high, so such a compound's gap is typically 0.6 to 1.1 eV too narrow, and can close."], "caution": "Some of these results are doubtful; see the notes after them.", "values": {"host_band_gap_eV": 1.6, "stable_charges": [0, -1], "transition_levels": [{"charges": "0/-1", "above_valence_band_eV": null, "below_conduction_band_eV": null}]}, "structure": {"cell": {"a": 6.389, "c": 15.718}, "sites": [["Ba", "3a", 0.4261, 0, "1/3"], ["Cu", "6c", 0.0635, 0.4321, 0.4214], ["Sn", "3b", 0.2945, 0, "5/6"], ["S", "6c", 0.0601, 0.5582, 0.0469], ["S", "6c", 0.1124, 0.7653, 0.502]], "relaxed_in": "r²SCAN", "starting_structure": "a calculated one from the Materials Project"}, "ground_state": {"method": "r²SCAN", "program": "our DFT code", "energy_above_hull_meV_per_atom": 0, "magnetic_order": "none"}, "notes_on_the_results": {"notes": ["VASP then ran HSE06 on four of the defect's structures and on the perfect cell, with the atoms held. Those are the states that were stable in r²SCAN or might become so, with any other spin that lay lowest in PBEsol but that neither of the two could hold, and the hybrid hasn't tested any other charge. The valence-band top is the perfect cell's highest level, moved by r²SCAN's step from its k-point to the true top, and the gap of 1.6 eV is HSE06's by our DFT code. These values leave out spin–orbit coupling, which narrows the ground state's gap by 0.02 eV.", "A carrier is widely spread in the hybrid. In so small a cell its exchange with itself and the size correction then make its level too deep, so that isn't settled. In our tests such acceptors came out 0.15 to 0.35 eV deeper than measured.", "As the Fermi level rises through the gap, the defect's charge goes from 0 to −1. (0/−1) isn't settled, and came out 0.18 eV above the valence-band top and 1.43 eV below the conduction-band bottom. No positive state was found to be stable in the gap (though the crossing (+1/0) lies only 0.12 eV inside the valence band).", "Counting from the valence-band top, the study from r²SCAN's energies, in the same gap, has (0/−1) shallow, about 0.07 eV from the valence-band top by a hydrogen-like model.", "At a charge of −1, it has 3 S at 2.22 to 2.35 Å and 2 Cu at 2.48 to 3.67 Å, where Ba had 8 S at 3.21 to 3.32 Å and 6 Cu at 3.47 to 3.87 Å (of which 4 Cu are now 3.69 to 5.59 Å away and 5 S are now 3.93 to 5.03 Å away), and lies 1.9 Å off the site. At a charge of 0, with one unpaired electron and 40% of the atoms' spin on six Cu and one S, it has 3 S at 2.22 to 2.35 Å and 2 Cu at 2.49 to 3.66 Å, where Ba had 8 S at 3.21 to 3.32 Å and 6 Cu at 3.47 to 3.87 Å (of which 4 Cu are now 3.69 to 5.60 Å away and 5 S are now 3.91 to 5.04 Å away), and lies 1.9 Å off the site.", "At a charge of 0 a carrier has a wide orbital, which in so small a cell gains up to 0.08 eV too much by exchange with itself, so it may be bound that much less."], "on_the_method": {"known_error": "This sort of defect wasn't checked systematically, but donors' levels deeper than 0.1 eV were 0.3 eV from measured ones on average, and anion vacancies' 0.5 eV."}}, "run_times": {"this_property": ["Our DFT code, HSE06 single point with band energies (24 atoms, 36 k-points, bands at 1 k-point): 5.0 min on 16 vCPUs (AMD EPYC).", "Our DFT code, r²SCAN single point with band energies (24 atoms, 50 k-points, bands at 4 k-points): 34 s on 4 vCPUs (AMD EPYC).", "Our DFT code, r²SCAN DFPT Γ-point phonons, permittivity and Born charges with their ground state (24 atoms, 72 k-points, further k-points of its own for the field's response): 6.9 min on 16 vCPUs (Intel Xeon 6975P-C).", "pydefect, finite-size charge corrections, 28 runs: 2 to 5 s each on 4 vCPUs (AMD EPYC), summing to 73 s.", "Its runs, timed or not, include those on the perfect crystal, and the semilocal search for the defect's structures."]}}